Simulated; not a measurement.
{"formula": "AgNi3O2F6", "space_group": "P-3m1", "property": "Bader charges", "method": {"name": "r²SCAN+U (U = 2.4 eV on Ni), with Bader's analysis of the density", "program": "our DFT code", "known_error": "In our tests on over 100 crystals, our DFT code's and VASP's mean charges of an element differed by 0.01 e in the median, and by about 0.3 e at most, in perchlorates, where our DFT code's match a calculation with all the electrons."}, "notes": ["A Bader charge is not an oxidation state: in a salt it's usually smaller, and in an alloy it also counts how the atoms share the space.", "Our own script averages the atoms' charges, and gives any maximum of the density on a bond between two like atoms of a non-metal or metalloid to those atoms.", "Electrons between the atoms, as in an electride, count as an atom's unless the density has a maximum there.", "The remaining notes are on the crystal's structure and ground state.", "r²SCAN+U can choose the wrong magnetic order, or give one to a crystal that really has none."], "caution": "The crystal's structure or ground state is in some doubt; see the notes after the results.", "values": {"mean_charges_e": {"Ag": 1.13, "Ni": 1.56, "O": -0.86, "F": -0.68}, "mean_basin_volumes_Å3": {"Ag": 17.1, "Ni": 7.8, "O": 14.2, "F": 13.3}}, "structure": {"cell": {"a": 5.772, "c": 5.188}, "sites": [["Ag", "1a", 0, 0, 0], ["Ni", "3f", 0.5, 0, 0.5], ["O", "2d", "1/3", "2/3", 0.3349], ["F", "6i", 0.1727, 0.8273, 0.7122]], "relaxed_in": "r²SCAN+U (U = 2.4 eV on Ni)", "starting_structure": "a calculated one, made by putting other elements into a structure from the Materials Project or the Crystallography Open Database and relaxing it with the learned potential PET-OMat"}, "ground_state": {"method": "r²SCAN+U", "program": "our DFT code", "energy_above_hull_meV_per_atom": 218, "magnetic_order": "ferrimagnetic"}, "notes_on_the_results": {"notes": ["The remaining notes are on the crystal's structure and ground state.", "The crystal comes out as a metal with its U, which suits insulators: a U favours moments, and an order of charges or orbitals that would open a gap can be missed."]}, "run_times": {"this_property": ["Our DFT code, r²SCAN+U single point with Bader charges (12 atoms, 750 k-points, spin-polarised): 38 s on 16 vCPUs (AMD EPYC)."]}}